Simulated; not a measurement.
{"formula": "LaFeB", "space_group": "P4/nmm", "property": "one free layer's structure and bands, and the energy to peel it off the crystal", "method": {"name": "r²SCAN+rVV10", "program": "dft", "known_error": "Layers with moments or a Hubbard U are all but untested against measurement, and in our tests of r²SCAN+rVV10 on others its exfoliation energies lay within the wide scatter of measurements for three crystals and 35% under the one measurement for a fourth, and of gapless layers only graphene has been compared, whose work function it put 0.3 eV too low."}, "notes": ["The layer's values leave out spin–orbit coupling.", "The free layer keeps the order of spins that it has within the crystal, though the crystal as a whole is antiferromagnetic, and no other was tried.", "r²SCAN can give a metal moments that the real one lacks, so the layer's may be false, and so may the bands that it has with them.", "The layer was relaxed with about 14 Å of vacuum between its images, keeping its symmetry, and wasn't tested for distortions or unstable vibrations. Its cell is converged to about 0.3% by its stress, with any steps made between relaxations in fixed cells.", "The space group and the ground state are the bulk crystal's, as are the sizes of the errors in the later notes, though their warnings about the method hold for the layer too.", "The remaining notes are on the crystal's structure and ground state.", "r²SCAN puts the magnetic metals Cr, Fe and Co too low in energy beside many of their compounds, so one that has been made can seem unstable, most of all where that element is among its competing phases.", "r²SCAN+rVV10 can give a metal moments that are too large, or that the real one lacks, and can choose the wrong order."], "caution": "Some of these results are doubtful; see the notes after them.", "values": {"exfoliation_energy_meV_per_Å2": 73.3, "exfoliation_energy_meV_per_atom": 145, "layer_band_gap_eV": 0.0, "layer_states_at_fermi_level_per_eV_per_atom": 0.32, "layer_work_function_eV": 3.33, "layer_magnetic_order": "ferromagnetic", "layer_net_moment_μB_per_formula_unit": 1.99, "layer_thickness_between_outermost_nuclei_Å": 5.32, "layer_strain_when_freed_percent": -0.4, "layer_spacing_in_the_crystal_Å": 9.23, "shortest_contact_between_layers_Å": 4.56}, "structure": {"free_layer": {"layer_group_in_its_standard_setting": "p4/nmm", "cell": {"a": 3.433, "b": 3.433, "gamma": 90.0}, "columns": ["element", "x", "y", "height_Å", "moment_within_its_sphere_μB"], "atoms": [["La", 0.0, 0.0, -2.659, -0.01], ["La", 0.5, 0.5, 2.659, -0.01], ["Fe", 0.0, 0.5, 0.0, 1.86], ["Fe", 0.5, 0.0, 0.0, 1.86], ["B", 0.5, 0.5, -1.214, -0.14], ["B", 0.0, 0.0, 1.214, -0.14]], "relaxed_in": "r²SCAN+rVV10"}, "bulk_crystal": {"origin_choice": 2, "cell": {"a": 3.445, "c": 9.234}, "sites": [["La", "2c", 0.25, 0.25, 0.2915], ["Fe", "2a", 0.75, 0.25, 0], ["B", "2c", 0.25, 0.25, 0.8714]], "relaxed_in": "r²SCAN+rVV10", "starting_structure": "a calculated one, made by putting other elements into a structure from the Materials Project or the Crystallography Open Database and relaxing it with the learned potential PET-OMat"}}, "ground_state": {"method": "r²SCAN+rVV10", "program": "dft", "energy_above_hull_meV_per_atom": 42, "magnetic_order": "antiferromagnetic"}, "notes_on_the_results": {"notes": ["Those differ slightly, which adds to the error of any difference between the runs, and can by itself fail a check.", "The shortest contact between the crystal's layers is La–La, which may be partly a chemical bond, unlike those in the van der Waals crystals of our tests.", "The remaining notes are on the crystal's structure and ground state.", "The crystal's relaxation moved far from the starting structure."]}, "run_times": {"this_property": ["r²SCAN+rVV10 single point, 2 runs (12 atoms, 1,024 k-points, spin-polarised): 27 s to 2.2 min each on 16 vCPUs (AMD EPYC).", "r²SCAN+rVV10 single point, 2 runs (6 atoms, 256 k-points, spin-polarised, cell with vacuum): 37 to 66 s each on 4 vCPUs (AMD EPYC).", "r²SCAN+rVV10 relaxation in a fixed cell, 3 runs (6 atoms, 256 k-points, spin-polarised, cell with vacuum): from 39 s (4 steps) to 75 s (6 steps) on 16 vCPUs (AMD EPYC), summing to 2.8 min.", "r²SCAN+rVV10 single point with band energies (6 atoms, 256 k-points, bands at 120 k-points, spin-polarised, cell with vacuum): 21 s on 16 vCPUs (AMD EPYC).", "Together these used 99 vCPU-minutes."]}}